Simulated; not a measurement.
{"formula": "Ga2Te2ICl", "space_group": "Cm", "property": "Bader charges", "method": {"name": "r²SCAN+rVV10, with Bader's analysis of the density", "program": "our DFT code", "known_error": "In our tests on over 100 crystals, our DFT code's and VASP's mean charges of an element differed by 0.01 e in the median, and by about 0.3 e at most, in perchlorates, where our DFT code's match a calculation with all the electrons."}, "notes": ["Sites are numbered by element in the order of the structure's list, and are given only where an element's atoms differ by 0.05 e or more.", "A Bader charge is not an oxidation state: in a salt it's usually smaller, and in an alloy it also counts how the atoms share the space.", "Our own script averages the atoms' charges, and gives any maximum of the density on a bond between two like atoms of a non-metal or metalloid to those atoms.", "The values leave out spin–orbit coupling.", "The remaining notes are on the crystal's structure and ground state.", "With spin–orbit coupling a gap in r²SCAN+rVV10 is usually too narrow, so it needn't be nearer the real one than the gap without."], "caution": "The crystal's structure or ground state is in some doubt; see the notes after the results.", "values": {"mean_charges_e": {"Ga": 0.9, "Te": -0.41, "I": -0.37, "Cl": -0.6}, "charges_of_unlike_sites_e": {"Ga1": 0.81, "Ga2": 0.99}, "mean_basin_volumes_Å3": {"Ga": 16.2, "Te": 44.2, "I": 47.0, "Cl": 36.1}}, "structure": {"cell": {"a": 15.643, "b": 4.085, "c": 6.411, "beta": 92.84}, "sites": [["Ga", "2a", 0, 0, 0], ["Ga", "2a", 0.3338, 0, 0.0756], ["Te", "2a", 0.4912, 0, 0.2632], ["Te", "2a", 0.8415, 0, 0.8139], ["I", "2a", 0.1162, 0, 0.7454], ["Cl", "2a", 0.234, 0, 0.2972]], "relaxed_in": "r²SCAN+rVV10", "starting_structure": "a calculated one from the Open Quantum Materials Database"}, "ground_state": {"method": "r²SCAN+rVV10", "program": "our DFT code", "energy_above_hull_meV_per_atom": 52, "magnetic_order": "none"}, "notes_on_the_results": {"notes": ["The remaining notes are on the crystal's structure and ground state.", "The crystal's relaxation moved far from the starting structure.", "At its size, the gap in r²SCAN+rVV10 is typically 20 to 40% too narrow, by our tests, and can be under half the real one."]}, "run_times": {"this_property": ["Our DFT code, r²SCAN+rVV10 single point with Bader charges (6 atoms, 200 k-points): 50 s on 4 vCPUs (Intel Xeon)."]}}